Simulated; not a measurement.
{"formula": "PbTiO3", "space_group": "P4mm", "property": "point defect", "of": {"defect": "interstitial Ru"}, "method": {"name": "r²SCAN supercell at one k-point, searched from several starting structures in PBEsol, relaxed in VASP, given its energies by single points in our DFT code, corrected for its size, and set against HSE06's band edges, with VASP's changes of energy in a larger supercell of 125 atoms", "program": "VASP 6.6.1 for the supercells' structures, with our DFT code for their energies, our DFT code for the band edges and the permittivity, and pydefect 0.10.1 for the correction", "known_error": "Twenty-nine levels of Ti to Cu, nearly all in tetrahedral semiconductors, were 0.2 eV from measured ones on average, but both in gaps of over 3.5 eV were 0.8 too high; formation energies were 0.5 eV off for Schottky and Frenkel pairs, nearly all in halides, and a like calculation of neutral oxygen vacancies was 0.8 eV off; those tests had no larger supercell and no 4d or 5d guest. All those tests but the oxygen vacancies' had VASP's energies for the supercells, and not our DFT code's. The cells weren't relaxed again in our DFT code, which would usually change the energies only slightly. A capture's relaxation and emission peak are more sensitive to that."}, "notes": ["Charges from +4 to 0 were calculated, in a supercell of 60 atoms whose images lie 9.7 Å apart. There, at one mean-value k-point, away from Γ, VASP relaxed 28 defect structures with PBEsol, and then, with r²SCAN, the best at each charge that the defect held. A relaxation stops, often at its first step in the second functional, once it is predicted to gain under 4 meV more in the first or 8 meV in the second, and that gain is counted. One that runs out of steps may have up to 50 meV left. The size correction (after Kumagai and Oba) uses a static permittivity of 17 to 52 by axis.", "The remaining notes are on the crystal's structure and ground state.", "The gap in r²SCAN is typically 20 to 30% too narrow, by our tests."], "caution": "The crystal's structure or ground state is in some doubt; see the notes after the results.", "values": {"host_band_gap_eV": 3.06, "stable_charges": [4, 3, 2, 1, 0], "further_charges_may_be_stable": true, "transition_levels": [{"charges": "+4/+3", "above_valence_band_eV": 0.76, "below_conduction_band_eV": 2.3}, {"charges": "+3/+2", "above_valence_band_eV": 1.02, "below_conduction_band_eV": 2.04}, {"charges": "+2/+1", "above_valence_band_eV": 1.25, "below_conduction_band_eV": 1.81}, {"charges": "+1/0", "above_valence_band_eV": 1.57, "below_conduction_band_eV": 1.49}], "formation_energy_with_fermi_level_at_valence_band_top_eV": {"+4": -1.63, "+3": -0.87, "+2": 0.15, "+1": 1.4, "0": 2.97}, "formation_energy_with_fermi_level_in_mid_gap_eV": 2.93, "growth_for_these_energies": {"favours_the_defect": "most", "chemical_potentials_from_elements_at_0_K_eV": {"Ru": 0.0}, "in_equilibrium_with": ["elemental Ru"]}, "unpaired_electrons": {"+4": 4, "+3": null, "+2": null, "+1": 1, "0": 0}, "capture_of_a_carrier": {"charge_before": 0, "captures": "hole", "zero_phonon_line_eV": 1.57, "relaxation_energy_eV": 0.43, "mean_phonon_energy_meV": 49, "huang_rhys_factor": null, "classical_barrier_to_nonradiative_capture_eV": null, "emission_peak_if_radiative_eV": 1.14, "emission_width_at_300_K_eV": 0.4}}, "structure": {"cell": {"a": 3.842, "c": 4.486}, "sites": [["Pb", "1a", 0, 0, 0], ["Ti", "1b", 0.5, 0.5, 0.4515], ["O", "1b", 0.5, 0.5, 0.8397], ["O", "2c", 0.5, 0, 0.3486]], "relaxed_in": "r²SCAN", "starting_structure": "a measured one from the Crystallography Open Database"}, "ground_state": {"method": "r²SCAN", "program": "our DFT code", "energy_above_hull_meV_per_atom": 0, "magnetic_order": "none"}, "notes_on_the_results": {"notes": ["Aligned by the mean electrostatic potential, HSE06's valence-band top lies 0.37 eV below r²SCAN's, and its conduction-band bottom 0.55 eV above r²SCAN's, whose gap is 2.14 eV with the supercell's settings. These values leave out spin–orbit coupling, which narrows the ground state's gap by 0.02 eV. Unless it is said below, a deep level stays put while those edges move, so its depth changes by that edge's shift.", "The formation energies and levels are from single points in our DFT code with r²SCAN, at the same k-point, on the structures that VASP relaxed: the perfect cell's and the defect's at charges of +4, +3, +2, +1 and 0. The elements' energies are our DFT code's too, as the chemical potentials are. The structures, the spins, the orbitals that decide which states count, the changes in the larger supercell and the relaxation that follows a capture are VASP's. So are r²SCAN's own gap and band edges above.", "With r²SCAN, VASP also relaxed the states that are stable or nearly so in a larger supercell, of 125 atoms whose images lie 12.4 Å apart, and corrected them likewise. That changed their energies by −0.22 eV at +4, −0.13 eV at +3, −0.11 eV at +2, −0.02 eV at +1 and −0.05 eV at 0. The results include those changes, while the structures, the relaxation that follows a capture and any other state's energy are the first cell's. Counting from the valence-band top, the first cell alone gave (+4/+3) at 0.67 eV; (+3/+2) at 1.00 eV; (+2/+1) at 1.16 eV; (+1/0) at 1.61 eV.", "At a charge of +2, it has 4 O at 2.08 to 2.11 Å. At a charge of +1, with one unpaired electron and 58% of the atoms' spin on one Ru, it has 4 O at 2.07 Å, and one Pb atom has moved 0.8 Å away from it. At a charge of +3, with three unpaired electrons and 70% of the atoms' spin on one Ru, it has 4 O at 1.92 to 2.01 Å, and one Pb atom has moved 1.0 Å away from it. At a charge of +4, with four unpaired electrons and 65% of the atoms' spin on one Ru, it has 4 O at 1.91 Å, and one Pb atom has moved 1.1 Å away from it. At a charge of 0, it has 4 O at 2.07 Å, and one Pb atom has moved 0.8 Å away from it.", "At a charge of 0 the defect can capture a hole from the valence-band top, which frees 1.57 eV. The atoms then move, by 1.8 amu^½ Å in mass-weighted distance, and give 0.43 eV to phonons, so the emission peaks at 1.14 eV. Of that relaxation, 0.23 eV is the correction for the cell's size, mostly for the ions' polarisation beyond it. The motion and its forces are only those within the cell. By the forces that set off that motion, the phonons' mean energy is 49 meV. That makes the band 0.34 eV wide at half its height in the cold, and 0.40 eV at 300 K. The classical barrier to capture and the Huang–Rhys factor are too sensitive to the small forces that were left on the initial structure to be given. Any error in HSE06's gap passes into these energies. Stiff modes rule the phonons' mean energy, so a Huang–Rhys factor made from it would be a lower bound. This isn't the light of a transition within Ru's own d or f shells, which wasn't calculated. In our tests in GaN, this method's emission peaks were 0.15 to 0.9 eV too low.", "Where Ru has a partly filled d or f shell, its levels are less sure, since r²SCAN misplaces such a shell. The spin isn't settled, since in the first supercell, with one unpaired electron the charge of +3 lies only about 0.11 eV higher than with three; and with two unpaired electrons the charge of +2 lies only about 0.02 eV higher than with none. No run was made at a negative charge, since the search stops where PBEsol shows no level of the defect's own for more electrons, so such a state isn't ruled out.", "With the Fermi level less than 0.41 eV above the valence-band top its energy is below zero, so it would form until it had pushed the Fermi level back.", "The size correction reaches 2.0 eV in the first supercell, so the energy at a charge of +4 is less sure. The charge +2 is stable by only 0.11 eV, which is within this method's error, so it may not be stable at all. No charge more positive than +4 was calculated, though it may reach one, so a level may be missing, and the formation energy too high. Each charge's spin was chosen at a k-point that splits degenerate levels, and in PBEsol unless another came close there, so a higher one may be the true one. Only its likeliest places were calculated, so a lower one may have been missed. Only the nearest neighbours are listed, so longer bonds may be left out. In such a compound of Pb and Ti, HSE06's gap may be too wide as well as too narrow, and the levels' depths err with it. The edges' error also passes into the formation energies of charged states, and of those with a shallow or localised carrier.", "The functionals r²SCAN, HSE06 and DD-RSH-CAM agree that this defect can turn positive (a donor level), and that it is stable at a charge of +4, +3, +2, +1 and 0. A level counts here however deep it is, and needn't dope the crystal. Further charges may be stable in each. Of the levels that can be compared, (+1/0) differs most: r²SCAN, HSE06 and DD-RSH-CAM put it 51%, 56% and 58% of the way up their gaps, and differ by 7% of the gap. These results aren't independent: each hybrid starts from r²SCAN's structures and spins and tries no other charge, and r²SCAN takes HSE06's band edges. The programs differ too, since r²SCAN's energies are our DFT code's and a hybrid's are VASP's, which can account for part of any disagreement. In r²SCAN, the two programs put this defect's levels up to 0.11 eV apart, or 3.4% of the gap.", "The remaining notes are on the crystal's structure and ground state.", "Its cell's c ends 8% longer than in the measured structure from which it began, which is beyond the usual error."]}, "run_times": {"this_property": ["Our DFT code, r²SCAN single point, 8 runs: from 3 s (5 atoms, 150 k-points) to 47 s (60 atoms, 1 k-point) on 4 vCPUs, summing to 3.1 min.", "Our DFT code, HSE06 single point with band energies (5 atoms, 180 k-points, bands at 2 k-points): 19 s on 16 vCPUs (AMD EPYC).", "Our DFT code, r²SCAN single point with band energies (5 atoms, 256 k-points, bands at 4 k-points): 7 s on 4 vCPUs (Intel Xeon).", "Our DFT code, r²SCAN DFPT Γ-point phonons, permittivity and Born charges with their ground state (5 atoms, 150 k-points, further k-points of its own for the field's response): 19 s on 4 vCPUs (Intel Xeon 6975P-C).", "pydefect, finite-size charge corrections, 38 runs: 2 to 3 s each on 4 vCPUs, summing to 97 s.", "Its runs, timed or not, include those on the perfect crystal, and any on an element, but not those behind its hull of competing phases."]}}